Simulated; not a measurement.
{"material": "HfO2 with Sr on 6.25% of the cation sites and W on 6.25% of the cation sites, stress-free", "series": ["Fluorite oxides with 2 Sr on cation sites and 2 W on cation sites, in a cell of 32 formula units, stress-free: the host changes", "HfO2 with 2 X on cation sites and 2 W on cation sites, in a cell of 32 formula units, stress-free: the element X changes", "HfO2 with n Sr on cation sites and n W on cation sites, in a cell of 32 formula units, stress-free: the number n changes"], "method": "Plane-wave PAW DFT in our DFT code, with static nuclei, in a neutral periodic cell of 32 formula units, Hf28Sr2W2O64. Structures were searched with the learned potential PET-MAD, which also proposed the steps, and relaxed on r²SCAN+rVV10's forces at the k-point (¼, ¼, ¼). Values in r²SCAN, PBEsol and LDA are each relaxed again in that functional, on its own lattice, and HSE06's are single points on the r²SCAN+rVV10 structures. Energies, gaps and charges are taken on four k-points that include Γ, after a search for lower electronic states, which also tries spin in the main method, and in the others if the gap is narrow. A gap is between the last filled and the first empty level there, a defect's included. The smooth cutoff is centred at 570 eV, or 510 eV in HSE06. The cell's edges are free and its angles held. The polar phase's long axis is a, its polar and spacer layers alternate along b, and its polar axis is c. Space groups are those of the pure oxides. The starting state was tested for a plateau by relaxing its atoms further, towards 0.001 eV/Å, and then its cell if they moved, and any fall of over 0.5 meV per formula unit was kept. The reversed states and any minimum on a route weren't tested so. The cations are in one fixed quasi-random arrangement. Coordinations are Hoppe's effective ones, with their weighted bond lengths. The dopants' and vacancies' sites aren't searched again in the reversed state, so it can differ in energy. Uniform reversal is a climbing elastic band on which the rows of anions along c are held in step, as is the ions' net shift along a and b. The atoms are otherwise free. A barrier is its top over the starting state. That top wasn't tested for a second unstable direction, so a lower way may lie beside it. The polarisation is half the charge that a reversal moves along c, by Berry phases. Those phases, and the images' and the reversed state's energies, are at (¼, ¼, ¼). The steepest slope is the field along c at which the band's own path would run downhill throughout. Nothing is relaxed in a field, so it only estimates the intrinsic coercive field. Real films switch by nuclei and moving walls, at lower fields. The free path holds no atoms, and its barrier depends on the cell's size. It was searched with PET-MAD, on which its way between the saddles rests. The other methods have only the saddle that is highest in the main one.", "known_errors": ["The checks against measurements give mean differences, for r²SCAN+rVV10 unless another method is named. Our marks were set beforehand. A value's is in brackets, and changes between compositions or stresses have to be within 50% of their size, with 80% going the right way.", "The polarisation by the tetragonal route, against spontaneous ones inferred from Y-doped HfO2 films: 12% off on 3 values (mark 20%). This met our marks.", "That polarisation, against √3 times the remanent one of (111) HfO2 films with Ce, Y or Zr: 2.1 times as large on 5 values (mark 20%); the changes are 46% off; 2 of 2 go the right way. This missed our marks. A remanent value counts only the part of a film that is polar and switches.", "The steepest slope of a uniform reversal's energy against its polarisation, on the route where it's least, against the coercive fields along c of (111) HfO2 films with Ce, Y or Zr: 7.7 times as large on 5 values (mark 50%). This missed our marks. Films switch by nuclei and moving walls.", "Barriers have no measured values. Other dopants weren't checked, nor the effects of vacancies or strain.", "VASP's r²SCAN+rVV10 differs by 4% on 22 barriers (of 74 meV per formula unit on average).", "In undoped crystals, on 24 barriers (of 106 meV per formula unit on average), the differences from the RPA are 5% for r²SCAN+rVV10, 7% for r²SCAN, 5% for PBEsol, 9% for LDA and 12% for HSE06.", "The free path is searched twice, the second time harder, and the lower sound one is kept. ", "Our DFT code warns that the Berry phases' mesh is coarse, but 2×2×4 k-points changed 15 polarisations by 0.3% at most.", "Another quasi-random arrangement of the dopants changed 48 uniform barriers by 11% on average, and 37 meV per formula unit at most."], "doubts": ["Some of these results are doubtful; see the notes after them."], "starting_state": {"r²SCAN+rVV10": {"a_b_c_A": [5.249, 5.051, 5.076], "volume_per_cation_site_A3": 33.64, "by_element": {"Sr": {"coordination": 6.8, "bond_A": 2.383, "bader_charge_e": 1.59}, "Hf": {"coordination": 6.6, "bond_A": 2.129, "bader_charge_e": 2.73}, "W": {"coordination": 6.2, "bond_A": 1.967, "bader_charge_e": 3.13}, "O": {"coordination": 3.2, "bond_A": 2.116, "bader_charge_e": -1.34}}, "mean_anion_shifts_from_fluorite_A": {"tetragonal_along_a": 0.35, "polar_along_c": 0.278, "antipolar_along_c": 0.275}}, "gap_eV": {"r²SCAN+rVV10": 2.88, "HSE06": 3.94}}, "uniform_reversal": {"by the tetragonal structure": {"motion": "The threefold oxygens go back through their fluorite sites, and the same layers end polar.", "barrier_meV_per_formula_unit": {"r²SCAN+rVV10": 35.6, "r²SCAN": 30.9, "PBEsol": 34.3, "LDA": 38.1, "HSE06": 27.1}, "polarisation_uC_per_cm2": {"r²SCAN+rVV10": 51.8, "r²SCAN": 49.1, "PBEsol": 52.0, "LDA": 54.8}, "steepest_slope_as_a_field_there_and_back_MV_per_cm": {"r²SCAN+rVV10": [8.1, 9.8], "r²SCAN": [6.6, 7.5], "PBEsol": [8.6, 10.6], "LDA": [10.4, 13.3]}, "reversed_state's_energy_meV_per_formula_unit": {"r²SCAN+rVV10": -12.4, "r²SCAN": -12.7, "PBEsol": -11.8, "LDA": -11.8}, "r²SCAN+rVV10": {"band": "It began as a straight one by the undistorted tetragonal structure, since a band by way of the relaxed tetragonal minimum was higher.", "anions'_mean_travel_against_the_cations_A": 0.555, "effective_charge_of_an_anion_over_that_travel_e": -1.96, "images": {"charge_switched_uC_per_cm2": [0.0, 7.3, 15.4, 24.1, 33.6, 43.0, 49.8, 55.6, 67.4, 78.4, 87.9, 96.2, 103.7], "energy_meV_per_formula_unit": [0.0, 6.5, 20.1, 31.5, 35.5, 31.6, 25.8, 29.2, 32.7, 26.9, 11.6, -5.0, -12.4], "largest_force_left_eV_per_A": 0.04}}, "top": {"r²SCAN+rVV10": {"a_b_c_A": [5.256, 5.091, 5.07], "volume_per_cation_site_A3": 33.92, "by_element": {"Sr": {"coordination": 7.6, "bond_A": 2.432, "bader_charge_e": 1.59}, "Hf": {"coordination": 6.3, "bond_A": 2.122, "bader_charge_e": 2.73}, "W": {"coordination": 4.6, "bond_A": 1.869, "bader_charge_e": 3.11}, "O": {"coordination": 3.0, "bond_A": 2.101, "bader_charge_e": -1.34}}, "mean_anion_shifts_from_fluorite_A": {"tetragonal_along_a": 0.304, "polar_along_c": 0.094, "antipolar_along_c": 0.094}}, "gap_eV": {"r²SCAN+rVV10": 3.11, "HSE06": 4.19}}}, "with the layers changing roles": {"motion": "The spacer layers turn polar as the polar ones turn into spacers. Halfway is the Pbcn structure, or the tetragonal one where the antipolar shift vanishes.", "barrier_meV_per_formula_unit": {"r²SCAN+rVV10": 53.0, "r²SCAN": 30.1, "PBEsol": 51.5, "HSE06": 21.2}, "HSE06_along_the_band": {"about": "The r²SCAN+rVV10 top is image 8, where the start is 0. HSE06 was run on each inner image whose r²SCAN+rVV10 energy over the start is positive and exceeds 80% of HSE06's at that top, and its highest counts as its top. Its own path wasn't relaxed.", "energy_by_image_meV_per_formula_unit": {"2": 13.9, "3": 12.9, "4": -0.1, "5": -9.7, "6": -15.8, "7": -2.5, "8": 16.7, "9": 21.2, "10": 15.0}}, "another_way": "In r²SCAN+rVV10 this band keeps an antipolar shift halfway, as the Pbcn structure does. A second band to the same state, begun by the tetragonal structure, has a barrier of 42.5 meV per formula unit. So this route's other values aren't for the lowest way to that state.", "polarisation_uC_per_cm2": {"r²SCAN+rVV10": 52.8, "r²SCAN": 50.1, "PBEsol": 52.9, "LDA": 55.7}, "steepest_slope_as_a_field_there_and_back_MV_per_cm": {"r²SCAN+rVV10": [8.3, 11.4], "r²SCAN": [11.7, 9.0], "PBEsol": [8.7, 11.2]}, "reversed_state's_energy_meV_per_formula_unit": {"r²SCAN+rVV10": -6.9, "r²SCAN": -7.0, "PBEsol": -6.3, "LDA": -5.9}, "no_field": "In LDA the band takes another way, or is too irregular for one.", "antipolar_shift_near_halfway_A": {"r²SCAN+rVV10": 0.37, "r²SCAN": 0.36, "PBEsol": 0.33, "LDA": 0.03}, "r²SCAN+rVV10": {"anions'_mean_travel_against_the_cations_A": 0.564, "effective_charge_of_an_anion_over_that_travel_e": -1.96, "images": {"charge_switched_uC_per_cm2": [0.0, 10.3, 23.3, 37.0, 47.2, 50.6, 53.6, 54.3, 62.2, 72.2, 83.8, 95.6, 105.5], "energy_meV_per_formula_unit": [0.0, 10.9, 33.3, 46.4, 48.3, 48.8, 48.4, 49.7, 52.9, 50.7, 33.7, 6.0, -6.9], "largest_force_left_eV_per_A": 0.05}}, "top": {"r²SCAN+rVV10": {"a_b_c_A": [5.5, 5.024, 5.117], "volume_per_cation_site_A3": 35.35, "by_element": {"Sr": {"coordination": 6.6, "bond_A": 2.403, "bader_charge_e": 1.6}, "Hf": {"coordination": 5.8, "bond_A": 2.09, "bader_charge_e": 2.73}, "W": {"coordination": 5.5, "bond_A": 1.919, "bader_charge_e": 3.15}, "O": {"coordination": 2.8, "bond_A": 2.077, "bader_charge_e": -1.34}}, "mean_anion_shifts_from_fluorite_A": {"tetragonal_along_a": 0.451, "polar_along_c": -0.059, "antipolar_along_c": 0.288}}, "gap_eV": {"r²SCAN+rVV10": 3.21, "HSE06": 4.28}}}, "across the cation planes": {"motion": "The threefold oxygens go on through a plane of cations, by the Pbcm structure. That moves charge the opposite way to the other two routes.", "barrier_meV_per_formula_unit": {"r²SCAN+rVV10": 142.5, "r²SCAN": 154.0, "PBEsol": 143.5, "LDA": 141.4, "HSE06": 169.8}, "polarisation_uC_per_cm2": {"r²SCAN+rVV10": 68.5, "r²SCAN": 70.4, "PBEsol": 68.5, "LDA": 67.9}, "steepest_slope_as_a_field_there_and_back_MV_per_cm": {"r²SCAN+rVV10": [17.5, 17.1], "r²SCAN": [18.8, 17.9], "PBEsol": [18.4, 17.9], "LDA": [18.4, 18.5]}, "reversed_state's_energy_meV_per_formula_unit": {"r²SCAN+rVV10": 1.4, "r²SCAN": 1.4, "PBEsol": 0.7, "LDA": 0.6}, "r²SCAN+rVV10": {"anions'_mean_travel_against_the_cations_A": 0.709, "effective_charge_of_an_anion_over_that_travel_e": -2.03, "images": {"charge_switched_uC_per_cm2": [0.0, 7.8, 17.6, 31.2, 48.6, 69.0, 87.2, 103.5, 117.5, 128.7, 137.0], "energy_meV_per_formula_unit": [0.0, 9.1, 39.3, 87.9, 128.0, 142.3, 129.6, 93.5, 46.4, 11.5, 1.4], "largest_force_left_eV_per_A": 0.06}}, "top": {"r²SCAN+rVV10": {"a_b_c_A": [5.258, 4.984, 5.029], "volume_per_cation_site_A3": 32.95, "by_element": {"Sr": {"coordination": 6.8, "bond_A": 2.411, "bader_charge_e": 1.58}, "Hf": {"coordination": 6.3, "bond_A": 2.121, "bader_charge_e": 2.71}, "W": {"coordination": 5.7, "bond_A": 1.92, "bader_charge_e": 3.12}, "O": {"coordination": 3.0, "bond_A": 2.096, "bader_charge_e": -1.33}}, "mean_anion_shifts_from_fluorite_A": {"tetragonal_along_a": 0.363, "polar_along_c": 0.629, "antipolar_along_c": 0.631}}, "gap_eV": {"r²SCAN+rVV10": 2.79, "HSE06": 3.79}}}}, "easiest_uniform_route": {"r²SCAN+rVV10": "by the tetragonal structure", "r²SCAN": "with the layers changing roles or by the tetragonal structure (within 2 meV)", "PBEsol": "by the tetragonal structure", "HSE06": "with the layers changing roles", "note": "r²SCAN+rVV10 counts the second band with the layers changing roles. The other methods have only the first bands."}, "lowest_free_path_found": {"search": "PET-MAD relaxed 14 paths, towards 3 reversed states. The one that was kept, by its r²SCAN+rVV10 top, began as the route by the tetragonal structure, taken as a moving front. It has 5 high summits in PET-MAD, of which r²SCAN+rVV10 refined 3. No path began from the second, lower band with the layers changing roles, which might have led to a lower one.", "barrier_meV_per_formula_unit": {"r²SCAN+rVV10": 21.3, "PBEsol": 20.4, "LDA": 24.0, "HSE06": 13.1}, "r²SCAN+rVV10": {"barrier_eV_per_cell": 0.68, "barrier_over_the_lowest_uniform_one": 0.6, "rows_of_oxygen_at_the_top": {"under a fifth of the way": 5, "on their way": 3, "over four fifths of the way": 0}}, "top": {"r²SCAN+rVV10": {"a_b_c_A": [5.285, 5.055, 5.09], "volume_per_cation_site_A3": 33.99, "by_element": {"Sr": {"coordination": 7.3, "bond_A": 2.425, "bader_charge_e": 1.59}, "Hf": {"coordination": 6.4, "bond_A": 2.121, "bader_charge_e": 2.73}, "W": {"coordination": 5.2, "bond_A": 1.906, "bader_charge_e": 3.13}, "O": {"coordination": 3.1, "bond_A": 2.106, "bader_charge_e": -1.34}}, "mean_anion_shifts_from_fluorite_A": {"tetragonal_along_a": 0.339, "polar_along_c": 0.16, "antipolar_along_c": 0.178}}, "gap_eV": {"r²SCAN+rVV10": 3.03, "HSE06": 4.09}}}, "changes": {"from": "HfO2, stress-free", "the barrier to uniform reversal by the tetragonal structure, in meV per formula unit": {"r²SCAN+rVV10": -50.0, "r²SCAN": -53.7, "PBEsol": -45.5, "LDA": -40.8, "HSE06": -53.1, "methods_agree_on_the_sign": "yes"}, "the barrier to uniform reversal with the layers changing roles, in meV per formula unit": {"r²SCAN+rVV10": -39.8, "r²SCAN": -35.4, "PBEsol": -38.8, "HSE06": -30.8, "methods_agree_on_the_sign": "yes among these, but there is no value in LDA"}, "the barrier to uniform reversal across the cation planes, in meV per formula unit": {"r²SCAN+rVV10": -25.2, "r²SCAN": -28.0, "PBEsol": -27.0, "LDA": -24.8, "HSE06": -30.3, "methods_agree_on_the_sign": "yes"}, "the barrier on the lowest free path found, in meV per formula unit": {"r²SCAN+rVV10": -39.6, "PBEsol": -39.6, "LDA": -35.7, "methods_agree_on_the_sign": "yes among these, but there is no value in r²SCAN", "note": "The two paths lead to different reversed states, by different routes, which the methods can rank differently."}, "the polarisation that reverses by the tetragonal structure, in μC/cm²": {"r²SCAN+rVV10": -2.1, "r²SCAN": -3.1, "PBEsol": -2.4, "LDA": -2.1, "methods_agree_on_the_sign": "yes"}, "the polarisation that reverses across the cation planes, in μC/cm²": {"r²SCAN+rVV10": 0.3, "r²SCAN": 1.1, "PBEsol": 0.8, "LDA": 0.5, "methods_agree_on_the_sign": "too close to tell"}}, "r²SCAN+rVV10_structure_at_the_top_by_the_tetragonal_structure": {"cell_A": [[10.513, 0.0, 0.0], [0.0, 10.183, 0.0], [0.0, 0.0, 10.139]], "fractional_positions": {"Sr": "0.0086 0.0014 0.0155; 0.5034 0.4905 0.5126", "Hf": "0.0057 0.0023 0.5116; 0.9889 0.2485 0.2629; 0.9997 0.2466 0.7601; 0.9973 0.5032 0.0082; 0.0016 0.4984 0.5149; 0.9970 0.7477 0.2620; 0.9900 0.7457 0.7614; 0.2401 0.0118 0.2581; 0.2397 0.0008 0.7592; 0.2624 0.2416 0.9990; 0.2602 0.2404 0.5135; 0.2382 0.5024 0.7666; 0.2666 0.7587 0.0255; 0.2526 0.7493 0.5080; 0.5102 0.0120 0.0165; 0.5053 0.9958 0.5082; 0.5079 0.2476 0.2697; 0.4935 0.2425 0.7608; 0.5018 0.5111 0.0120; 0.5168 0.7548 0.2613; 0.7454 0.0113 0.2597; 0.7544 0.9986 0.7676; 0.7588 0.2501 0.0056; 0.7590 0.2437 0.5226; 0.7369 0.5027 0.2590; 0.7462 0.4985 0.7615; 0.7629 0.7600 0.0142; 0.7612 0.7382 0.5043", "W": "0.2277 0.4974 0.2643; 0.4890 0.7450 0.7600", "O": "0.1509 0.1531 0.1470; 0.1044 0.1368 0.3889; 0.1458 0.1215 0.6318; 0.1278 0.1477 0.8772; 0.0730 0.4064 0.1712; 0.1578 0.3909 0.3954; 0.0999 0.3763 0.6436; 0.1575 0.3928 0.9110; 0.1629 0.6229 0.1452; 0.0997 0.6311 0.3896; 0.1494 0.6260 0.6356; 0.0928 0.6305 0.8877; 0.1233 0.8645 0.1676; 0.1671 0.8969 0.4156; 0.0840 0.8848 0.6593; 0.1757 0.8774 0.8989; 0.3984 0.1530 0.1321; 0.3583 0.0894 0.3943; 0.3971 0.1217 0.6325; 0.3644 0.1013 0.8872; 0.3178 0.4055 0.1461; 0.3878 0.3352 0.3907; 0.3420 0.3636 0.6609; 0.4133 0.3551 0.9114; 0.4146 0.6546 0.1283; 0.3314 0.6018 0.3693; 0.3943 0.6348 0.6564; 0.3448 0.6109 0.8970; 0.3605 0.9037 0.1381; 0.4178 0.8337 0.4154; 0.3372 0.8642 0.6549; 0.4249 0.8480 0.8975; 0.6421 0.1360 0.1362; 0.6043 0.1208 0.3872; 0.6482 0.1046 0.6329; 0.6080 0.1485 0.8923; 0.5687 0.4038 0.1670; 0.6662 0.3624 0.3894; 0.6173 0.3567 0.6658; 0.6621 0.4108 0.9224; 0.6551 0.6320 0.1267; 0.6199 0.6373 0.3780; 0.6504 0.6360 0.6492; 0.5866 0.6511 0.8820; 0.6050 0.8904 0.1526; 0.6621 0.8850 0.4061; 0.5734 0.8699 0.6676; 0.6605 0.9055 0.9146; 0.8782 0.1369 0.1466; 0.8551 0.1072 0.3954; 0.9014 0.1245 0.6362; 0.8547 0.1307 0.8763; 0.8351 0.3772 0.1475; 0.9141 0.3500 0.4156; 0.8538 0.3727 0.6525; 0.9097 0.3634 0.9016; 0.9054 0.6327 0.1319; 0.8574 0.6027 0.3872; 0.8973 0.6209 0.6360; 0.8435 0.6153 0.8916; 0.8499 0.8700 0.1610; 0.9183 0.8499 0.4111; 0.8311 0.8682 0.6432; 0.8919 0.8586 0.8857"}}, "notes_on_the_results": {"doubts": ["In LDA the band with the layers changing roles settled on another way than in r²SCAN+rVV10, so its top (45.1 meV per formula unit) isn't counted as this route's barrier.", "In r²SCAN no saddle was found near the free path's top, so it has no value there.", "On the free path HSE06 has only a point at the r²SCAN+rVV10 top, and is much lower there. Its own top may lie elsewhere on that path and be higher.", "The free path's top lies at 0.22 eV a cell in PET-MAD and 0.68 in r²SCAN+rVV10, where an atom has moved 0.50 Å from the path. So the search is a poor guide here, and it wasn't tested that this saddle still joins the two states."]}, "run_times": ["tighter r²SCAN+rVV10 relaxations of the phases in our DFT code, 12 runs (96 atoms): 58 to 111 s each on 8 vCPUs (AMD EPYC 9755).", "one route's r²SCAN+rVV10 relaxations and elastic bands in our DFT code, with starts and steps from PET-MAD, 5 runs (96 atoms): 774 to 1,822 s each on 8 vCPUs (AMD EPYC 9755).", "a search for paths with PET-MAD, and its r²SCAN+rVV10 saddles in our DFT code, 2 runs (96 atoms): 1,598 to 2,045 s each on 16 vCPUs (Intel Xeon 6975P-C).", "r²SCAN+rVV10 single points in our DFT code, with a search for lower electronic states and Bader charges (96 atoms): 2,381 s on 8 vCPUs (AMD EPYC 9755).", "the phases, bands and saddle relaxed again in r²SCAN, in our DFT code, with steps from PET-MAD (96 atoms): 2,822 s on 8 vCPUs (AMD EPYC 9755).", "tighter r²SCAN relaxations of the phases in our DFT code (96 atoms): 338 s on 8 vCPUs (AMD EPYC 9755).", "r²SCAN single points in our DFT code, with a search for lower electronic states (96 atoms): 1,315 s on 8 vCPUs (AMD EPYC 9755).", "the phases, bands and saddle relaxed again in PBEsol, in our DFT code, with steps from PET-MAD (96 atoms): 2,005 s on 8 vCPUs (AMD EPYC 9755).", "tighter PBEsol relaxations of the phases in our DFT code (96 atoms): 247 s on 8 vCPUs (AMD EPYC 9755).", "PBEsol single points in our DFT code, with a search for lower electronic states (96 atoms): 277 s on 8 vCPUs (AMD EPYC 9755).", "the phases, bands and saddle relaxed again in LDA, in our DFT code, with steps from PET-MAD (96 atoms): 4,060 s on 8 vCPUs (AMD EPYC 9755).", "tighter LDA relaxations of the phases in our DFT code (96 atoms): 164 s on 8 vCPUs (AMD EPYC 9755).", "LDA single points in our DFT code, with a search for lower electronic states (96 atoms): 251 s on 8 vCPUs (Intel Xeon 6975P-C).", "HSE06 single points in our DFT code, with a search for lower electronic states, 2 runs (96 atoms): 83 to 106 s each on one H100.", "r²SCAN+rVV10 single points in our DFT code, with a search for lower electronic states and Berry phases (96 atoms): 3,016 s on 8 vCPUs (AMD EPYC 9755).", "r²SCAN single points in our DFT code, with a search for lower electronic states and Berry phases (96 atoms): 2,663 s on 8 vCPUs (AMD EPYC 9755).", "PBEsol single points in our DFT code, with a search for lower electronic states and Berry phases (96 atoms): 887 s on 8 vCPUs (AMD EPYC 9755).", "LDA single points in our DFT code, with a search for lower electronic states and Berry phases (96 atoms): 741 s on 8 vCPUs (AMD EPYC 9755).", "r²SCAN+rVV10 single points in our DFT code, with a search for lower electronic states, 3 runs (96 atoms): 207 to 293 s each on 8 vCPUs (AMD EPYC 9755)."]}